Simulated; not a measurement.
{"series": "Capture at the (+1/0) level of N_O in Hf₀.₅Zr₀.₅O₂ in hafnia's polar orthorhombic form, with Hf and Zr in alternate (001) planes, alone and with a neighbouring defect", "what_changes": "the neighbour", "about": "These values are gathered from the members' own records, and the series may have further members that aren't given here. A pair of members is compared in the methods that have both. The methods disagree on it if two put it in opposite orders, each by more than any stated margin, and it's otherwise too close to tell if one is within that margin. Signs are counted likewise. A percentage is null where the mean size is within the margin. Agreement between methods doesn't show that they're right.", "quantities": [{"quantity": "the level above the valence band, in eV", "methods_and_checks": ["DFT, in supercells of 120 to 224 sites, with the screened hybrid HSE06, r²SCAN with 1/ε∞ of exact exchange (DD-r²SCAN), the middle-range hybrid HISS and plain r²SCAN. Each has its own band edges and its own curves, along the line between the two charges' minima. A small v is a vacancy. HSE06's levels passed their lab check, missing 55 measured ones, mostly in Si, Ge and GaN, by 0.13 eV on average (10% of the gap), while HISS's and r²SCAN's failed it. HSE06's differences within a host missed by 0.14 eV, nearly their own mean size, its only three in oxides were about 0.4 eV too shallow, and no gate oxide or silicon nitride was checked."], "members": [{"member": "N_O", "note": "0 is never the stable charge. Its own record has further notes.", "HSE06": 1.89, "DD-r²SCAN": 2.0, "HISS": 2.32, "r²SCAN": 0.9}, {"member": "N_O–v_O", "note": "It lies on site 2 of O's 4 kinds (2 Hf and 1 Zr at a mean 2.11 Å in the crystal) and site 3 of O's 4 kinds (2 Hf and 2 Zr at a mean 2.19 Å in the crystal). Its own record has further notes.", "HSE06": 4.06, "DD-r²SCAN": 4.41, "HISS": 4.7, "r²SCAN": 3.25}, {"member": "C_O–N_O", "note": "It lies on site 3 of O's 4 kinds (2 Hf and 2 Zr at a mean 2.19 Å in the crystal) and site 4 of O's 4 kinds (2 Hf and 2 Zr at a mean 2.19 Å in the crystal).", "HSE06": 3.61, "DD-r²SCAN": 3.94, "HISS": 4.23, "r²SCAN": 2.79}, {"member": "Mg_Hf–N_O", "note": "It lies on site 2 of O's 4 kinds (2 Hf and 1 Zr at a mean 2.11 Å in the crystal). +1 is never the stable charge. Its own record has further notes.", "HSE06": 2.12, "DD-r²SCAN": 2.49, "HISS": 2.64, "r²SCAN": 1.36}, {"member": "Ga_Hf–N_O", "note": "It lies on site 2 of O's 4 kinds (2 Hf and 1 Zr at a mean 2.11 Å in the crystal). 0 is never the stable charge. Its own record has further notes. In Ga_Hf–N_O(+1), N has left its site.", "HSE06": 2.65, "HISS": 3.26, "r²SCAN": 1.86}, {"member": "N_O–Y_Hf", "note": "It lies on site 1 of O's 4 kinds (1 Hf and 2 Zr at a mean 2.11 Å in the crystal).", "HSE06": 1.96, "DD-r²SCAN": 2.34, "HISS": 2.56, "r²SCAN": 1.17}, {"member": "N_O–Y_Zr", "note": "It lies on site 2 of O's 4 kinds (2 Hf and 1 Zr at a mean 2.11 Å in the crystal).", "HSE06": 2.01, "DD-r²SCAN": 2.39, "HISS": 2.61, "r²SCAN": 1.22}, {"member": "La_Hf–N_O", "note": "It lies on site 4 of O's 4 kinds (2 Hf and 2 Zr at a mean 2.19 Å in the crystal). +1 is never the stable charge. Its own record has further notes. In La_Hf–N_O(+1), N has left its site.", "HSE06": 1.93, "DD-r²SCAN": 2.32, "HISS": 2.53, "r²SCAN": 1.13}, {"member": "La_Zr–N_O", "note": "It lies on site 3 of O's 4 kinds (2 Hf and 2 Zr at a mean 2.19 Å in the crystal). Its own record has further notes. In La_Zr–N_O(+1), N has left its site.", "HSE06": 1.96, "DD-r²SCAN": 2.37, "HISS": 2.58}, {"member": "N_O–W_Hf", "note": "It lies on site 2 of O's 4 kinds (2 Hf and 1 Zr at a mean 2.11 Å in the crystal).", "HSE06": 3.66, "DD-r²SCAN": 3.93, "HISS": 4.08, "r²SCAN": 3.03}]}, {"quantity": "the mean of the two charges' relaxation energies, in eV", "methods_and_checks": ["DFT, in supercells of 120 to 224 sites, with the screened hybrid HSE06, r²SCAN with 1/ε∞ of exact exchange (DD-r²SCAN), the middle-range hybrid HISS and plain r²SCAN. Each has its own band edges and its own curves, along the line between the two charges' minima. A small v is a vacancy. These missed their lab check: 20 in HSE06, mostly in GaN, were too large by 0.17 eV on average (53% of their mean), as an offset and not a factor, though changes within a host were good to 28%."], "members": [{"member": "N_O", "note": "0 is never the stable charge. Its own record has further notes. HSE06's, DD-r²SCAN's, HISS's and r²SCAN's rest on an extended curve.", "HSE06": 3.21, "DD-r²SCAN": 3.36, "HISS": 3.63, "r²SCAN": 2.8}, {"member": "N_O–v_O", "note": "It lies on site 2 of O's 4 kinds (2 Hf and 1 Zr at a mean 2.11 Å in the crystal) and site 3 of O's 4 kinds (2 Hf and 2 Zr at a mean 2.19 Å in the crystal). Its own record has further notes.", "HSE06": 1.11, "DD-r²SCAN": 1.15, "r²SCAN": 1.03}, {"member": "C_O–N_O", "note": "It lies on site 3 of O's 4 kinds (2 Hf and 2 Zr at a mean 2.19 Å in the crystal) and site 4 of O's 4 kinds (2 Hf and 2 Zr at a mean 2.19 Å in the crystal).", "HSE06": 1.19, "DD-r²SCAN": 1.24, "HISS": 1.31, "r²SCAN": 1.1}, {"member": "Mg_Hf–N_O", "note": "It lies on site 2 of O's 4 kinds (2 Hf and 1 Zr at a mean 2.11 Å in the crystal). +1 is never the stable charge. Its own record has further notes.", "HSE06": 1.38, "DD-r²SCAN": 1.43, "HISS": 1.51, "r²SCAN": 1.22}, {"member": "Ga_Hf–N_O", "note": "It lies on site 2 of O's 4 kinds (2 Hf and 1 Zr at a mean 2.11 Å in the crystal). 0 is never the stable charge. Its own record has further notes. In Ga_Hf–N_O(+1), N has left its site.", "HISS": 1.39, "r²SCAN": 1.22}, {"member": "N_O–Y_Hf", "note": "It lies on site 1 of O's 4 kinds (1 Hf and 2 Zr at a mean 2.11 Å in the crystal).", "DD-r²SCAN": 1.31, "HISS": 1.37}, {"member": "N_O–Y_Zr", "note": "It lies on site 2 of O's 4 kinds (2 Hf and 1 Zr at a mean 2.11 Å in the crystal).", "DD-r²SCAN": 1.35, "HISS": 1.41}, {"member": "La_Hf–N_O", "note": "It lies on site 4 of O's 4 kinds (2 Hf and 2 Zr at a mean 2.19 Å in the crystal). +1 is never the stable charge. Its own record has further notes. In La_Hf–N_O(+1), N has left its site.", "HSE06": 1.54, "DD-r²SCAN": 1.6, "r²SCAN": 1.35}, {"member": "La_Zr–N_O", "note": "It lies on site 3 of O's 4 kinds (2 Hf and 2 Zr at a mean 2.19 Å in the crystal). Its own record has further notes. In La_Zr–N_O(+1), N has left its site.", "HSE06": 1.61, "DD-r²SCAN": 1.67, "HISS": 1.79, "r²SCAN": 1.41}, {"member": "N_O–W_Hf", "note": "It lies on site 2 of O's 4 kinds (2 Hf and 1 Zr at a mean 2.11 Å in the crystal).", "DD-r²SCAN": 1.11, "HISS": 1.17, "r²SCAN": 0.96}]}, {"quantity": "the classical barrier to capturing an electron, in eV, where the level is in the gap and the curves give one under 2.5", "methods_and_checks": ["DFT, in supercells of 120 to 224 sites, with the screened hybrid HSE06, r²SCAN with 1/ε∞ of exact exchange (DD-r²SCAN), the middle-range hybrid HISS and plain r²SCAN. Each has its own band edges and its own curves, along the line between the two charges' minima. A small v is a vacancy. These missed their lab check: half of 16 in HSE06 were 0.12 to 2.3 eV where the measured activation energy is under 0.09, so a high one doesn't show that the real capture is slow."], "members": [{"member": "N_O", "note": "0 is never the stable charge. Its own record has further notes. HSE06's, DD-r²SCAN's, HISS's and r²SCAN's rest on an extended curve.", "HSE06": 0.03, "DD-r²SCAN": 0.01, "HISS": 0.05, "r²SCAN": 0.03}, {"member": "N_O–v_O", "note": "It lies on site 2 of O's 4 kinds (2 Hf and 1 Zr at a mean 2.11 Å in the crystal) and site 3 of O's 4 kinds (2 Hf and 2 Zr at a mean 2.19 Å in the crystal). Its own record has further notes. HSE06's, DD-r²SCAN's, HISS's and r²SCAN's rest on an extended curve.", "HSE06": 0.06, "HISS": 0.08, "r²SCAN": 0.01}, {"member": "C_O–N_O", "note": "It lies on site 3 of O's 4 kinds (2 Hf and 2 Zr at a mean 2.19 Å in the crystal) and site 4 of O's 4 kinds (2 Hf and 2 Zr at a mean 2.19 Å in the crystal). DD-r²SCAN's and HISS's rest on an extended curve."}, {"member": "Mg_Hf–N_O", "note": "It lies on site 2 of O's 4 kinds (2 Hf and 1 Zr at a mean 2.11 Å in the crystal). +1 is never the stable charge. Its own record has further notes."}, {"member": "Ga_Hf–N_O", "note": "It lies on site 2 of O's 4 kinds (2 Hf and 1 Zr at a mean 2.11 Å in the crystal). 0 is never the stable charge. Its own record has further notes. In Ga_Hf–N_O(+1), N has left its site."}, {"member": "N_O–Y_Hf", "note": "It lies on site 1 of O's 4 kinds (1 Hf and 2 Zr at a mean 2.11 Å in the crystal)."}, {"member": "N_O–Y_Zr", "note": "It lies on site 2 of O's 4 kinds (2 Hf and 1 Zr at a mean 2.11 Å in the crystal)."}, {"member": "La_Hf–N_O", "note": "It lies on site 4 of O's 4 kinds (2 Hf and 2 Zr at a mean 2.19 Å in the crystal). +1 is never the stable charge. Its own record has further notes. In La_Hf–N_O(+1), N has left its site."}, {"member": "La_Zr–N_O", "note": "It lies on site 3 of O's 4 kinds (2 Hf and 2 Zr at a mean 2.19 Å in the crystal). Its own record has further notes. In La_Zr–N_O(+1), N has left its site."}, {"member": "N_O–W_Hf", "note": "It lies on site 2 of O's 4 kinds (2 Hf and 1 Zr at a mean 2.11 Å in the crystal)."}]}, {"quantity": "the classical barrier to capturing a hole, in eV, where the level is in the gap and the curves give one under 2.5", "methods_and_checks": ["DFT, in supercells of 120 to 224 sites, with the screened hybrid HSE06, r²SCAN with 1/ε∞ of exact exchange (DD-r²SCAN), the middle-range hybrid HISS and plain r²SCAN. Each has its own band edges and its own curves, along the line between the two charges' minima. A small v is a vacancy. These missed their lab check: half of 16 in HSE06 were 0.12 to 2.3 eV where the measured activation energy is under 0.09, so a high one doesn't show that the real capture is slow."], "members": [{"member": "N_O", "note": "0 is never the stable charge. Its own record has further notes.", "HSE06": 0.05, "DD-r²SCAN": 0.01, "HISS": 0.01}, {"member": "N_O–v_O", "note": "It lies on site 2 of O's 4 kinds (2 Hf and 1 Zr at a mean 2.11 Å in the crystal) and site 3 of O's 4 kinds (2 Hf and 2 Zr at a mean 2.19 Å in the crystal). Its own record has further notes."}, {"member": "C_O–N_O", "note": "It lies on site 3 of O's 4 kinds (2 Hf and 2 Zr at a mean 2.19 Å in the crystal) and site 4 of O's 4 kinds (2 Hf and 2 Zr at a mean 2.19 Å in the crystal)."}, {"member": "Mg_Hf–N_O", "note": "It lies on site 2 of O's 4 kinds (2 Hf and 1 Zr at a mean 2.11 Å in the crystal). +1 is never the stable charge. Its own record has further notes. DD-r²SCAN's and r²SCAN's rest on an extended curve.", "r²SCAN": 0.01}, {"member": "Ga_Hf–N_O", "note": "It lies on site 2 of O's 4 kinds (2 Hf and 1 Zr at a mean 2.11 Å in the crystal). 0 is never the stable charge. Its own record has further notes. In Ga_Hf–N_O(+1), N has left its site."}, {"member": "N_O–Y_Hf", "note": "It lies on site 1 of O's 4 kinds (1 Hf and 2 Zr at a mean 2.11 Å in the crystal). DD-r²SCAN's rests on an extended curve.", "r²SCAN": 0.0}, {"member": "N_O–Y_Zr", "note": "It lies on site 2 of O's 4 kinds (2 Hf and 1 Zr at a mean 2.11 Å in the crystal). DD-r²SCAN's rests on an extended curve.", "r²SCAN": 0.0}, {"member": "La_Hf–N_O", "note": "It lies on site 4 of O's 4 kinds (2 Hf and 2 Zr at a mean 2.19 Å in the crystal). +1 is never the stable charge. Its own record has further notes. In La_Hf–N_O(+1), N has left its site.", "HSE06": 0.05, "r²SCAN": 0.0}, {"member": "La_Zr–N_O", "note": "It lies on site 3 of O's 4 kinds (2 Hf and 2 Zr at a mean 2.19 Å in the crystal). Its own record has further notes. In La_Zr–N_O(+1), N has left its site.", "HSE06": 0.05, "r²SCAN": 0.0}, {"member": "N_O–W_Hf", "note": "It lies on site 2 of O's 4 kinds (2 Hf and 1 Zr at a mean 2.11 Å in the crystal). HSE06's is over 2.5."}]}]}